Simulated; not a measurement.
{"material": "amorphous Al₆₅Y₂₇Si₈ oxynitride with 11% N", "family": "amorphous high-κ oxides", "design": {"base": "Al", "second": "Y", "second_percent": 27, "third": "Si", "third_percent": 8, "fourth": null, "fourth_percent": 0, "nitrogen": 11}, "nominal_atomic_percent": {"Al": 26.43, "N": 6.53, "O": 52.82, "Si": 3.25, "Y": 10.98}, "method": "One cell of this glass, which learned potentials quenched from the melt and DFT then relaxed. One cell's values scatter about the glass's. Springs kept the hot anions from pairing. So fast a quench leaves more disorder than a real glass has, and the composition may really crystallise or unmix. VASP then calculated the cells in r²SCAN+rVV10 at one k-point, without spin. A cell counts as relaxed if no force is over 0.15 eV/Å. A learned potential proposes how the ions follow a strain or a field, and directions in which it slides are pinned. That can leave one cell's modulus a fifth too high. The moduli are Voigt's averages, an upper bound. Neighbours are counted within 1.32 times the cation's usual distance to its three nearest anions, and their means are over the cations. The mean bond length averages each kind of bond's median. The formation energy is from the elements' crystals and molecules, whose runs had their own cutoff and k-meshes, with no correction. The electrons' responses are plain r²SCAN's. The spectrum is of independent electrons on a finer mesh, with the empty bands raised by HSE06's shift. Tauc's line is fitted where α is 30,000 to 200,000 per cm, and no gap is given where it ends well below the cells' lowest transitions. The index is at 633 nm, from ε∞ in a finite field, with that spectrum's dispersion.", "check_against_measurements": {"summary": "Against measurements on dense films and bulk glasses of oxides and oxynitrides, this method's mean error, and its root-mean-square error in a change, were: density 1% low and 5% (45 cases); Young's modulus 18% low and 21% (29 cases); index 1% high and 3% (34 cases); dielectric constant κ 3% low and 37% (76 cases); Tauc gap 13% low and 23% (31 cases, and 1 with no value). Over amorphous materials of all sorts, they were 1% high and 2% for 50 bond lengths, and 1% high and 13% for 53 coordination numbers. No formation energy or thermal conductivity was compared.", "properties": {"density": {"bar": "met", "least_change_taken_as_resolved": "12%"}, "Young's modulus": {"bar": "missed, with an error in a change of 21% (23% among films), against a bar of 11% and 64% for predicting no change", "least_change_taken_as_resolved": "26%"}, "refractive index": {"bar": "missed, with an error in a change of 4.1% among films, against a bar of 3.5% and 19% for predicting no change", "least_change_taken_as_resolved": "7%"}, "dielectric constant κ": {"bar": "missed, with an error in a change of 37% (45% among films), against a bar of 15% and 90% for predicting no change", "least_change_taken_as_resolved": "57%"}, "Tauc gap": {"bar": "missed, with an error in a change of 23%, against a bar of 9% and 39% for predicting no change", "least_change_taken_as_resolved": "26%"}, "mean bond length": {"bar": "missed, with an error in a change of 2.7% among films, against a bar of 2% and 22% for predicting no change", "least_change_taken_as_resolved": "4%"}, "mean coordination number": {"bar": "missed, with an error in a change of 13% (15% among films), against a bar of 10% and 69% for predicting no change", "least_change_taken_as_resolved": "17%"}}}, "atoms_in_the_cell": {"Al": 27, "N": 6, "O": 54, "Si": 3, "Y": 11}, "density_g_per_cm3": 3.64, "youngs_modulus_gpa": 124.922, "mean_coordination": 4.683, "mean_bond_length_angstrom": 1.96, "formation_energy_ev_per_atom": -3.173, "static_dielectric_constant": 10.909, "refractive_index": 1.787, "tauc_gap_ev": 5.017, "bulk_modulus_gpa": 100.938, "shear_modulus_gpa": 48.28, "electronic_dielectric_constant": 3.124, "hse06_gap_between_levels_at_gamma_ev": 4.549, "failures": [], "structure_from_the_learned_potential": {"cubic_cell_side_angstrom": 10.783, "positions_angstrom": {"Al": [[10.408, 9.092, 7.227], [7.303, 3.15, 5.738], [2.646, 9.485, 8.396], [1.782, 10.428, 6.071], [5.095, 10.43, 6.336], [3.454, 4.293, 8.632], [3.989, 7.992, 1.277], [0.861, 4.104, 1.882], [2.472, 2.103, 4.026], [7.321, 0.235, 1.075], [5.57, 5.585, 10.252], [1.585, 2.394, 10.375], [7.91, 0.691, 7.193], [4.721, 10.729, 3.032], [8.615, 9.769, 9.463], [1.225, 6.861, 0.522], [9.928, 6.607, 2.635], [7.67, 8.558, 6.502], [6.909, 7.991, 10.579], [3.506, 0.145, 0.317], [9.872, 3.642, 3.878], [8.957, 3.323, 8.248], [1.379, 6.597, 8.242], [3.522, 8.265, 4.469], [5.613, 10.026, 9.166], [3.539, 4.737, 0.808], [0.032, 0.741, 8.615]], "N": [[10.092, 4.83, 2.451], [6.141, 0.438, 7.886], [8.677, 9.732, 7.601], [8.272, 4.383, 4.754], [1.015, 10.162, 7.835], [6.452, 0.358, 2.668]], "O": [[9.402, 1.617, 7.885], [4.037, 4.126, 2.363], [0.141, 4.179, 5.18], [4.244, 6.333, 0.379], [7.976, 8.994, 4.792], [7.35, 3.166, 7.533], [6.111, 6.007, 4.034], [2.147, 5.056, 7.731], [10.633, 7.574, 1.386], [4.721, 9.581, 4.409], [8.2, 6.634, 3.015], [3.874, 7.389, 2.991], [3.119, 3.362, 5.285], [3.934, 9.855, 1.66], [4.845, 5.372, 8.631], [3.711, 6.936, 5.584], [5.929, 8.815, 6.527], [8.102, 6.925, 7.071], [4.751, 1.339, 0.088], [3.764, 1.41, 3.074], [8.669, 8.175, 10.115], [2.713, 7.734, 8.348], [1.068, 2.154, 8.708], [10.612, 9.707, 5.587], [7.133, 6.24, 10.334], [7.027, 10.111, 10.324], [7.122, 4.154, 2.297], [7.809, 1.419, 5.572], [0.062, 7.365, 7.295], [1.396, 3.029, 3.098], [3.417, 9.92, 6.823], [8.635, 4.016, 9.795], [0.072, 9.939, 3.123], [2.28, 8.246, 0.583], [5.765, 8.258, 9.2], [4.095, 2.915, 7.703], [4.655, 1.208, 5.659], [1.976, 9.073, 4.726], [8.854, 10.346, 1.575], [5.943, 8.169, 1.266], [5.296, 3.96, 0.016], [1.86, 0.742, 0.23], [10.665, 7.365, 4.152], [2.821, 3.712, 10.199], [0.319, 3.098, 0.529], [3.832, 10.086, 9.543], [5.597, 3.643, 5.473], [0.526, 6.403, 9.756], [9.342, 2.175, 3.088], [10.001, 10.728, 9.945], [1.664, 1.249, 5.405], [1.909, 5.404, 1.297], [9.992, 4.578, 7.603], [7.328, 1.881, 0.381]], "Si": [[4.422, 2.707, 6.098], [7.441, 5.202, 3.492], [0.38, 8.909, 4.282]], "Y": [[1.172, 3.279, 6.72], [4.111, 5.264, 4.162], [0.163, 9.816, 0.993], [8.649, 0.221, 3.742], [6.019, 2.383, 9.343], [8.908, 3.279, 1.068], [4.713, 7.242, 7.497], [6.497, 8.16, 3.387], [9.063, 6.179, 9.176], [9.67, 5.915, 5.853], [5.524, 2.555, 1.872]]}}, "structure_relaxed_by_dft": {"cubic_cell_side_angstrom": 10.77, "positions_angstrom": {"Al": [[10.393, 9.077, 7.225], [7.295, 3.143, 5.718], [2.639, 9.461, 8.404], [1.779, 10.412, 6.078], [5.085, 10.415, 6.335], [3.458, 4.284, 8.615], [3.982, 7.983, 1.27], [0.861, 4.1, 1.872], [2.446, 2.094, 4.017], [7.309, 0.225, 1.088], [5.572, 5.585, 10.238], [1.585, 2.4, 10.356], [7.897, 0.693, 7.186], [4.715, 10.716, 3.04], [8.604, 9.77, 9.461], [1.225, 6.858, 0.515], [9.918, 6.606, 2.63], [7.658, 8.549, 6.502], [6.909, 7.993, 10.574], [3.505, 0.143, 0.321], [9.876, 3.635, 3.863], [8.94, 3.324, 8.232], [1.38, 6.579, 8.223], [3.514, 8.248, 4.461], [5.604, 10.016, 9.163], [3.54, 4.735, 0.807], [0.033, 0.745, 8.61]], "N": [[10.081, 4.83, 2.447], [6.141, 0.441, 7.882], [8.668, 9.727, 7.597], [8.265, 4.371, 4.739], [1.013, 10.144, 7.842], [6.447, 0.364, 2.683]], "O": [[9.386, 1.619, 7.881], [4.012, 4.105, 2.363], [0.146, 4.192, 5.167], [4.236, 6.332, 0.369], [7.977, 8.982, 4.796], [7.336, 3.169, 7.509], [6.094, 6.001, 4.034], [2.148, 5.043, 7.717], [10.621, 7.567, 1.377], [4.712, 9.561, 4.405], [8.197, 6.632, 3.035], [3.845, 7.371, 2.98], [3.109, 3.352, 5.26], [3.942, 9.842, 1.661], [4.856, 5.355, 8.615], [3.702, 6.921, 5.577], [5.921, 8.807, 6.518], [8.088, 6.919, 7.069], [4.751, 1.335, 0.085], [3.74, 1.397, 3.07], [8.669, 8.172, 10.097], [2.713, 7.711, 8.34], [1.071, 2.154, 8.691], [10.608, 9.696, 5.59], [7.134, 6.24, 10.332], [7.012, 10.082, 10.327], [7.104, 4.163, 2.287], [7.816, 1.414, 5.563], [0.066, 7.35, 7.277], [1.356, 3.008, 3.091], [3.411, 9.909, 6.831], [8.591, 4.007, 9.778], [0.087, 9.938, 3.118], [2.281, 8.245, 0.564], [5.764, 8.245, 9.188], [4.086, 2.913, 7.674], [4.656, 1.195, 5.64], [1.982, 9.07, 4.723], [8.834, 10.303, 1.577], [5.938, 8.152, 1.275], [5.288, 3.964, 0.027], [1.859, 0.747, 0.227], [10.66, 7.361, 4.144], [2.827, 3.71, 10.184], [0.316, 3.105, 0.515], [3.831, 10.066, 9.541], [5.59, 3.626, 5.436], [0.528, 6.391, 9.739], [9.323, 2.173, 3.076], [9.985, 10.732, 9.941], [1.654, 1.249, 5.413], [1.91, 5.405, 1.295], [9.982, 4.573, 7.59], [7.328, 1.865, 0.385]], "Si": [[4.412, 2.697, 6.072], [7.427, 5.198, 3.495], [0.389, 8.905, 4.279]], "Y": [[1.163, 3.277, 6.711], [4.093, 5.254, 4.155], [0.166, 9.809, 0.991], [8.641, 0.226, 3.736], [6.034, 2.394, 9.343], [8.887, 3.283, 1.065], [4.718, 7.225, 7.483], [6.491, 8.149, 3.397], [9.048, 6.178, 9.155], [9.654, 5.914, 5.83], [5.517, 2.554, 1.872]]}}, "run_times": ["melt and quench on the learned potential PET-MAD-S 1.6 (with VASP's single points, to correct its pressure), 6 runs (98 to 101 atoms): 5,494 to 8,224 s each on 4 vCPUs (AMD EPYC).", "r²SCAN+rVV10 relaxation in VASP, 6 runs (98 to 101 atoms): 185 to 381 s each on 16 vCPUs (AMD EPYC, Intel Xeon).", "r²SCAN response to a field in VASP, 4 runs (98 to 101 atoms): 1,106 to 2,168 s each on 16 vCPUs (AMD EPYC, Intel Xeon).", "r²SCAN+rVV10 force constants in VASP, 4 runs (98 to 101 atoms): 488 to 614 s each on 16 vCPUs (AMD EPYC).", "r²SCAN+rVV10 elastic constants in VASP, 6 runs (98 to 101 atoms): 648 to 1,317 s each on 16 vCPUs (AMD EPYC, Intel Xeon).", "HSE06 levels in VASP, 4 runs (98 to 101 atoms): 112 to 220 s each on 16 vCPUs (AMD EPYC, Intel Xeon).", "r²SCAN optical spectrum in VASP, 4 runs (98 to 101 atoms): 384 to 833 s each on 16 vCPUs (AMD EPYC, Intel Xeon)."]}